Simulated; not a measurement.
{"material": "A free film of α (corundum, R-3c) Ga2O3 with (11-20) faces, 2 layers of cations thick, at its crystal's own lattice, bare", "series": ["A free film of α (corundum, R-3c) Ga2O3 with (11-20) faces, at its crystal's own lattice, bare. What changes is the thickness.", "A free film of a compound in the phase α (corundum, R-3c) with (11-20) faces, 2 layers of cations thick, at its crystal's own lattice, bare. What changes is the compound."], "method": "Plane-wave PAW DFT in VASP 6.6.1, with static nuclei and a 600 eV cutoff, on a neutral periodic film of Ga8O12 with 14 Å of vacuum and a dipole correction. It was cut from the crystal's r²SCAN+rVV10 structure (indexed on a cell of 4.991, 4.991 and 13.437 Å at 90.0°, 90.0° and 120.0°), with a face of 5.326 × 7.299 Å at 84.9°. Energies are on a 2×2 k-mesh that is shifted off Γ. Levels are on a 4×2 one with Γ, which can miss a band's edge, and so are HSE06's energies, as differences from r²SCAN+rVV10's. One-shot HSE06 is HSE06's energy and levels on r²SCAN+rVV10's orbitals, without self-consistency. There is no vibrational energy, substrate or electrode. The learned potential PET-MAD, with an electrostatic term of ours, relaxed 241 arrangements of a face on 1 cut between the layers of cations, with the inside held, and then 70 whole films. It also relaxed 13 starts made from the forms that like films take at another thickness or strain, in a smaller cell or in a like compound. With steps from PET-MAD, r²SCAN+rVV10 relaxed 3 structures, and this is the lowest that keeps the phase. The others ended -1.88 and -1.94 eV from it. No larger cell was searched, and no other phase unless this film or a like one fell into it. Every atom was free, with no symmetry. The other functionals' values are single points on that structure and on its crystal's. By our own marks, a film keeps its phase if at most a twentieth of its middle layers' bonds break, as few are new, and as vectors they lie within 0.35 Å of the crystal's on average. A bond that moves by over 1.2 Å counts as broken.", "known_errors": ["r²SCAN+rVV10's bare surface energies, as means over Wulff shapes, against 17 measured on oxides, nearly all by calorimetry on powders: 28% off on average (our mark is 25%), and 7 are too large in size; the changes between them are 79% off (mark 50%), and 37 of 49 go the right way. This missed our marks. The measurements disagree too: monoclinic ZrO2 has 3.45 J/m² by its heat of solution (Radha et al., 2009), and 1.93 by that of adsorbing water (Drazin and Castro, 2015).", "r²SCAN+rVV10's shifts of the outer atoms, against 18 from diffraction on TiO2, Al2O3, MgO and ZnO: 64% off on average (our mark is 40%), and 12 are too large in size; 16 of 18 have the right sign. This missed our marks.", "The crystals' ionisation energies in HSE06, one-shot or self-consistent, against 9 from photoemission on oxides and GaN: 7% off on average (our mark is 10%), and 3 are too large in size; the changes between them are 71% off (mark 50%), and 24 of 27 go the right way. This missed our marks.", "A search with twice the effort, from another seed, found a lower form, by over 0.02 J/m², in 0 of 40 bare films that keep their phase. The largest gain was 0.00 J/m², or 0% of their mean surface energy.", "The records give the forms so found, but a film with no such start may have missed as much.", "In PBEsol, Quantum ESPRESSO's energies for each area differ from VASP's by 1.1% on average, in 82 of our bare films.", "On average over the 11 of our bare Ga2O3 films that had both, one-shot HSE06 differs from self-consistent HSE06 by 0.3% in the energy for each area, +0.09 eV (+1.2%) in the ionisation energy and +0.02 eV (+0.5%) in the gap."], "doubts": ["Some of these results are doubtful; see the notes after them."], "thickness_at_the_crystal's_density_nm": 0.5, "r²SCAN+rVV10_phase": "Of the 24 bonds that its middle has as cut, it has broken 0, and it has made 0 new. As vectors they lie 0.23 Å from the crystal's. The coordination there is 4.5. So it keeps its phase. It is only metastable, as another film that was found lies 1.94 eV a cell (242 meV per cation) lower in r²SCAN+rVV10, at the same lattice. Of the 24 bonds that that one's middle has as cut, it has broken 18, and it has made 2 new. As vectors they lie 1.61 Å from the crystal's. The coordination there is 4.2. So it has left its phase, as it was cut.", "energies": {"about": "The film's energy over that of its crystal, for the area of its two faces, so it's their mean.", "surface_energy_J_per_m2": {"r²SCAN+rVV10": 1.871, "r²SCAN": 1.63, "PBEsol": 1.467, "LDA": 1.726, "one-shot HSE06": 1.466, "HSE06": 1.459, "spread_as_percent_of_the_main_value": 22}, "the_compound's_usual_phase": "β (C2/m)", "the_film's_energy_over_that_phase's_crystal_meV_per_cation": {"r²SCAN+rVV10": 1128.9, "r²SCAN": 1013.1, "PBEsol": 910.7, "LDA": 1036.7, "one-shot HSE06": 957.9, "HSE06": 954.7}, "its_own_crystal's_part_of_that_meV_per_cation": {"r²SCAN+rVV10": -1.3, "r²SCAN": 28.6, "PBEsol": 24.7, "LDA": -6.1, "one-shot HSE06": 72.4, "HSE06": 73.3}}, "r²SCAN+rVV10_stress": {"about": "The film's stress beyond its crystal's, as the mean of its two faces. It's positive where a face would shrink, and x is along the cell's first axis.", "surface_stress_N_per_m": {"xx": 0.59, "yy": 2.57, "xy": -1.46}}, "levels_eV": {"the_top's_vacuum_over_the_bottom's": {"r²SCAN+rVV10": 0.0, "r²SCAN": 0.0, "PBEsol": 0.0, "LDA": 0.0, "HSE06": 0.0}, "about_the_edges": "Against the vacuum beside each face. The film's own edges are its last filled and first empty levels, wherever in the film they lie. The crystal's edges are those of the bulk, placed by the mean potential at the middle layers' cations, so they leave out surface states and confinement.", "the_film's_own_edges": {"r²SCAN+rVV10": {"top": {"ionisation_energy": 7.21, "electron_affinity": 5.14}, "bottom": {"ionisation_energy": 7.21, "electron_affinity": 5.14}, "gap": 2.07}, "one-shot HSE06": {"top": {"ionisation_energy": 8.06, "electron_affinity": 4.87}, "bottom": {"ionisation_energy": 8.06, "electron_affinity": 4.87}, "gap": 3.19}, "HSE06": {"top": {"ionisation_energy": 7.97, "electron_affinity": 4.79}, "bottom": {"ionisation_energy": 7.97, "electron_affinity": 4.79}, "gap": 3.18}}, "the_crystal's_edges": {"r²SCAN+rVV10": {"top": {"ionisation_energy": 8.33, "electron_affinity": 4.84}, "bottom": {"ionisation_energy": 8.33, "electron_affinity": 4.84}, "gap": 3.48}, "one-shot HSE06": {"top": {"ionisation_energy": 9.09, "electron_affinity": 4.53}, "bottom": {"ionisation_energy": 9.09, "electron_affinity": 4.53}, "gap": 4.56}, "HSE06": {"top": {"ionisation_energy": 9.04, "electron_affinity": 4.43}, "bottom": {"ionisation_energy": 9.04, "electron_affinity": 4.43}, "gap": 4.6}}}, "r²SCAN+rVV10_structure": {"about": "Coordinations are Hoppe's effective ones, with their weighted bond lengths. An anion's charge is Bader's, with its hydrogens'. A face's anions are those down to 1.2 Å under its outer layer of cations.", "space_group_within_0.05_A": "P2/c", "its_cut_leaves_two_like_faces": true, "the_crystal": {"coordination": 5.7, "bond_A": 1.984, "bader_charge_e": 1.98, "anions": ["6 O on 4 cations at 2.00 Å, -1.32 e"]}, "layers_of_cations_from_the_top": {"coordination": [4.5, 4.5], "bond_A": [1.942, 1.942], "bader_charge_e": [1.91, 1.91]}, "spacings_between_them_A": [2.432], "their_changes_from_the_crystal's_percent": [-2.5], "each_face's_anions_and_any_foreign_ones_inside": {"top": ["1 O on 2 cations at 1.81 Å, -1.23 e", "2 O on 3 cations at 1.93 Å, -1.25 e", "3 O on 4 cations at 2.03 Å, -1.30 e"], "bottom": ["1 O on 2 cations at 1.81 Å, -1.23 e", "2 O on 3 cations at 1.93 Å, -1.25 e", "3 O on 4 cations at 2.03 Å, -1.30 e"]}, "cell_A": [[5.326, 0.0, 0.0], [0.649, 7.27, 0.0], [0.0, 0.0, 18.4]], "fractional_positions": {"O": "0.0004 0.7502 0.6183; 0.6454 0.1012 0.6055; 0.3552 0.3990 0.6055; 0.3584 0.8998 0.5341; 0.6423 0.6004 0.5341; 0.0004 0.2500 0.5244; 0.5004 0.2501 0.4756; 0.1423 0.6004 0.4659; 0.8584 0.8998 0.4658; 0.8552 0.3991 0.3945; 0.1454 0.1012 0.3945; 0.5002 0.7501 0.3817", "Ga": "0.3125 0.1504 0.5669; 0.6881 0.3497 0.5667; 0.2537 0.6342 0.5654; 0.7470 0.8661 0.5654; 0.2469 0.8661 0.4346; 0.7536 0.6342 0.4346; 0.1881 0.3497 0.4333; 0.8124 0.1504 0.4331"}}, "notes_on_the_results": {"doubts": ["Any faces with which it leaves its phase are passed over, so its faces needn't be those that it has at other thicknesses.", "No barrier towards the lower film was calculated, so this one may only rest on a shoulder on the way there."]}, "run_times": ["a crystal's r²SCAN+rVV10 relaxation in VASP, with steps from PET-MAD, 2 runs (10 atoms): 616 to 629 s each on 16 vCPUs (AMD EPYC).", "a search of the faces with the learned potential PET-MAD, 2 runs (20 atoms): 84 to 164 s each on 16 vCPUs (AMD EPYC, Intel Xeon).", "a film's r²SCAN+rVV10 relaxation in VASP, with steps from PET-MAD, 3 runs (20 atoms): 270 to 435 s each on 16 vCPUs (AMD EPYC, Intel Xeon).", "relaxations with the learned potential PET-MAD, 3 runs (20 atoms): 22 to 38 s each on 8 vCPUs (AMD EPYC, Intel Xeon).", "a film's single points in VASP, in r²SCAN+rVV10, r²SCAN, PBEsol and the LDA, with Bader's charges by critic2 (20 atoms): 400 s on 16 vCPUs (Intel Xeon).", "a film's one-shot HSE06 single point in VASP, after one in r²SCAN+rVV10 (20 atoms): 317 s on 16 vCPUs (AMD EPYC).", "a film's HSE06 single point in VASP, after one in r²SCAN+rVV10 (20 atoms): 1,060 s on 32 vCPUs (AMD EPYC).", "a crystal's single points in VASP, in r²SCAN+rVV10, r²SCAN, PBEsol and the LDA, with Bader's charges by critic2 (10 atoms): 400 s on 8 vCPUs (AMD EPYC).", "a crystal's one-shot HSE06 single point in VASP, after one in r²SCAN+rVV10, 3 runs (10 atoms): 357 to 539 s each on 16 vCPUs (AMD EPYC, Intel Xeon).", "a crystal's HSE06 single point in VASP, after one in r²SCAN+rVV10, 3 runs (10 atoms): 3,145 to 6,189 s each on 32 vCPUs (AMD EPYC, Intel Xeon).", "a crystal's single points in VASP, in r²SCAN+rVV10, r²SCAN, PBEsol and the LDA, with Bader's charges by critic2, 2 runs (10 atoms): 281 to 400 s each on 16 vCPUs (AMD EPYC, Intel Xeon)."]}